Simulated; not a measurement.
{"formula": "Ce2Pt2In", "space_group": "P4/mbm", "property": "surface energy and work function", "of": {"face": "(2 0 1)", "termination": "half a plane of In, with Ce at 0.42 Å beneath it as cut"}, "method": {"name": "r²SCAN on a slab", "program": "dft", "known_error": "In our r²SCAN tests on four faces of Fe and Ni, work functions were 0.25 to 1.0 eV too low, and Fe's mean surface energy matched measurement; other magnets' are untested."}, "notes": ["The slab was started in the crystal's magnetic order, and no other was tried at the face.", "Its f electrons can settle in other orbitals than the crystal's, which isn't checked directly. In our tests that moved a metal's surface energy by about 0.1 J/m², and made an oxide's far too high.", "The surface stress is rough: in our test on one face of a metal, it went from 0.8 to 1.9 N/m with the mesh and the thickness.", "The moments are sizes, for each element's outermost atoms, however deep those lie. Each is within a sphere whose radius is about 0.4 of its atom's shortest bond, so a change in that bond at the face changes the value by that alone.", "The cut leaves half of one plane on each side, and a face that ends in a whole plane can have very different values.", "The cut breaks 14.0 Ce–In (3.47 to 3.49 Å), 14.0 Ce–Pt (2.90 to 3.08 Å), 4.7 Ce–Ce (3.82 Å), 4.7 Pt–In (3.05 to 3.10 Å) and 2.3 Pt–Pt (2.91 Å) bonds per nm², for the two new faces together.", "The slab is bare and stoichiometric. A learned potential (PET-OMat) chose its cut and starting positions, from which r²SCAN relaxed it. A reconstruction may have been missed, and no other thickness was tried.", "The values leave out spin–orbit coupling.", "The remaining notes are on the crystal's structure and ground state.", "r²SCAN leaves the 4f electron of trivalent Ce at the Fermi level, which can make an insulator a metal. A partly filled 4f shell has several states in r²SCAN, and a calculation can end in one that is up to 0.1 eV per atom above the lowest.", "r²SCAN can give a metal moments that are too large, or that the real one lacks, and can choose the wrong order."], "caution": "Some of these results are doubtful; see the notes after them.", "values": {"surface_energy_J_per_m2": 1.18, "work_function_eV": 3.05, "tensile_surface_stress_averaged_over_directions_N_per_m": 0.8, "outer_atoms_move_out_from_slab_middle_A": {"In": -0.26}, "moment_within_spheres_of_topmost_atoms_μB": {"Ce": 1.05}, "their_moment_within_spheres_in_the_crystal_μB": {"Ce": 0.8}}, "structure": {"cell": {"a": 7.853, "c": 3.818}, "sites": [["Ce", "4g", 0.1729, 0.6729, 0], ["Pt", "4h", 0.3689, 0.8689, 0.5], ["In", "2b", 0, 0, 0.5]], "relaxed_in": "r²SCAN", "starting_structure": "a calculated one from the Materials Project", "slab": {"atoms": 80, "thickness_A": 10.9, "surface_cell": {"a": 13.48, "b": 13.48, "gamma": 71.3}}}, "ground_state": {"method": "r²SCAN", "program": "dft", "energy_above_hull_meV_per_atom": 2, "magnetic_order": "antiferromagnetic"}, "notes_on_the_results": {"notes": ["The final run, on a finer mesh than the relaxation's, leaves forces of up to 0.09 eV/Å, so the moves are rough.", "Another cut of this face gives 0.97 J/m².", "The remaining notes are on the crystal's structure and ground state.", "In its magnetic order, a distortion shifts atoms by up to 0.02 Å, which is averaged out in the structure that is given."]}, "run_times": {"this_property": ["The learned potential PET-OMat, first guess at the structure, which DFT may not use (20 atoms): 15 s on 4 vCPUs (Intel Xeon).", "The learned potential PET-OMat, screening and relaxations of candidate slabs, 3 runs (at most 96 atoms): from 68 s (1 face) to 3.9 min (8 faces) on 16 vCPUs (AMD EPYC), summing to 6.3 min.", "r²SCAN relaxation in a fixed cell (80 atoms, 9 k-points, spin-polarised, cell with vacuum, 6 steps): 21 min on 16 vCPUs (AMD EPYC).", "r²SCAN relaxation in a fixed cell (80 atoms, 9 k-points, spin-polarised, cell with vacuum, 7 steps): 33 min on 32 vCPUs (AMD EPYC).", "r²SCAN single point (80 atoms, 25 k-points, spin-polarised, cell with vacuum): 39 min on 16 vCPUs (AMD EPYC).", "r²SCAN single point, 2 runs (spin-polarised): 12 min (20 atoms, 600 k-points) and 49 min (80 atoms, 25 k-points, cell with vacuum) on 32 vCPUs (AMD EPYC).", "r²SCAN relaxation in a fixed cell, with its SCF unconverged, 6 runs (40 atoms, spin-polarised, cell with vacuum): from 57 min to 91 min (both of those: 20 k-points) on 16 vCPUs (AMD EPYC), summing to 7.3 h.", "r²SCAN relaxation in a fixed cell, with its SCF unconverged, 2 runs (80 atoms, 15 k-points, spin-polarised, cell with vacuum): 28 to 44 min each on 32 vCPUs (AMD EPYC).", "r²SCAN relaxation in a fixed cell, unfinished (40 atoms, 25 k-points, spin-polarised, cell with vacuum): 5.0 h on 32 vCPUs (AMD EPYC).", "r²SCAN relaxation in a fixed cell, unfinished (40 atoms, 20 k-points, spin-polarised, cell with vacuum): 7.5 h on 16 vCPUs (AMD EPYC).", "r²SCAN relaxation in a fixed cell, out of memory, 4 runs (spin-polarised, cell with vacuum): from 2 s (40 atoms, 20 k-points) to 9 s (80 atoms, 15 k-points) on 32 vCPUs (AMD EPYC), summing to 16 s.", "Together these used 503 vCPU-hours.", "These runs were for 7 cuts of its faces together."]}}